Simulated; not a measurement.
{"formula": "MgHf2Pt9", "space_group": "P4/mmm", "property": "orbital make-up of the electronic states", "method": {"name": "r²SCAN, with Löwdin's projections of the states", "program": "our DFT code", "known_error": "In our tests on 61 crystals, our DFT code and VASP agreed within 0.05 eV on a centre and 1 point on a share nine times in ten, but another choice of orbitals often changes a share by 10 to 60% of itself, and typically moves a centre by 0.1 eV, or by 0.3 for an early metal's d and 0.7 for a metal's p."}, "notes": ["Our DFT code projects the states on free atoms' orbitals, made orthogonal by Löwdin's method, and our own script averages over energy, so counts and shares are approximate.", "A shell's centre is the mean energy of the middle 80% of its filled states, over all its element's atoms, and its marks are the means around their 10% and 90% points. Its count includes its share of the bonds, so a formally empty shell has one too.", "Energies are from the Fermi level, and states are counted down to −12 eV, or −17 for Hf 5d. A shell may have gaps between its marks, so its centre is a mean and needn't be a level. Weight in a distant band can pull a mark far out, and the centre too.", "Densities of states are of both spins, and are converged to about 5%, except beside narrow peaks and in dips. Those at the Fermi level are averaged over about 0.1 eV, so beside a steep edge they take in its tail.", "The rest of the states lies in shells that aren't named, such as most elements' outer s, or in no orbital, as between the atoms. Most metals' empty p shells aren't projected on, so their neighbours' counts and shares take in part of that weight.", "These states are calculated without spin–orbit coupling, which would split Hf 5d and Pt 5d."], "values": {"filled_shells": {"Hf 5d": {"electrons_per_atom": 2.9, "centre_eV": -3.8, "lower_mark_eV": -6.4, "upper_mark_eV": -0.9}, "Pt 5d": {"electrons_per_atom": 9.0, "centre_eV": -3.49, "lower_mark_eV": -5.8, "upper_mark_eV": -1.2}}, "states_at_the_fermi_level_per_eV_per_atom": 0.54, "mean_states_per_eV_per_atom_in_ranges_from_the_fermi_level": {"−1.5 to 0 eV": 0.77, "−0.3 to 0 eV": 0.68, "0 to 0.3 eV": 0.37, "0 to 1.5 eV": 0.15}, "shares_at_the_fermi_level_percent": {"Pt 5d": 87, "Hf 5d": 4, "the rest": 9}, "states_at_the_fermi_level_per_eV_per_atom_of_its_element": {"Hf 5d": 0.14, "Pt 5d": 0.62}}, "structure": {"cell": {"a": 3.986, "c": 11.905}, "sites": [["Mg", "1a", 0, 0, 0], ["Hf", "2g", 0, 0, 0.3275], ["Pt", "1c", 0.5, 0.5, 0], ["Pt", "2e", 0, 0.5, 0.5], ["Pt", "2h", 0.5, 0.5, 0.3327], ["Pt", "4i", 0, 0.5, 0.1649]], "relaxed_in": "r²SCAN", "starting_structure": "a calculated one from the Alexandria database"}, "ground_state": {"method": "r²SCAN", "program": "our DFT code", "energy_above_hull_meV_per_atom": 0, "magnetic_order": "none"}, "notes_on_the_results": {"notes": ["Within 1.5 eV of the Fermi level the density of states, per eV and atom and averaged over about 0.1 eV, is highest (0.95) at the lower end of that range. Within 1.5 eV of the Fermi level it is lowest (0.041) at +0.65 eV."]}, "run_times": {"this_property": ["Our DFT code, r²SCAN single point with density of states (12 atoms, 243 k-points, 1,734-point k-mesh for the density of states): 26 s on 16 vCPUs (AMD EPYC)."]}}